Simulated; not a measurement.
{"material": "Pd₃Pb on β-Ga₂O₃(100)", "family": "contacts to zinc oxide and gallium oxide", "design": {"semiconductor": "beta-Ga2O3", "face": "(100)", "contact": "Pd3Pb"}, "name": "Pd₃Pb on β-Ga₂O₃(100)", "semiconductor": "beta-Ga2O3", "semiconductor_face": "(100)", "contact": "Pd3Pb", "contact_structure": "relaxed from COD 1538795", "contact_space_group": "Pm-3m", "spin": "none, so any magnetic order is left out", "terminating_element": null, "segregated_element": null, "method": "Periodic cells of alternating semiconductor and contact, each with two interfaces and its own orientation of the contact, which takes the strain. The learned potential PET-MAD chose each cell's endings and arrangement. The DFT code then relaxed all but the semiconductor's middle in r²SCAN (PAW, 480 eV). A barrier joins r²SCAN's Fermi level to the bulk's HSE06 band edges through the electrostatic potential in that middle. It and the interface energy are means of the cell's two interfaces. The interface energy is against the bulk semiconductor and the strained contact, whose strain energy is the learned potential's, at the chemical potentials given, which are in the middle of any range that is left free, and against the pure element for any added atoms. That with no reservoir has each cell at the potentials that favour it least, of those that the two crystals allow. A relaxation has settled once its forces are under 0.12 eV/Å and the next step promises under 0.03 eV, or once they are under 0.35 eV/Å and two steps have gained under 0.03 eV.", "check_against_measurements": {"summary": "This method failed its comparison with measurements on such contacts. Against published electron barriers of 28 contacts on ZnO and β-Ga₂O₃, it was 0.57 eV off (root mean square), and 0.28 eV too low on average. The difference between two contacts was 0.75 eV off, which is worse than the 0.25 eV of predicting none, as it makes barriers vary with the metal far more than measured ones do. Compounds and interface energies are unchecked. That comparison came before the search was made to favour stoichiometric faces, and a rerun of most of its cases was still worse than predicting none. The calculated gaps of ZnO and β-Ga₂O₃ are only 2.50 and 4.19 eV, against a measured 3.35 (as quoted in Allen's thesis, University of Canterbury, 2008) and 4.88 (as quoted by Mock et al., Physical Review B 96, 245205, 2017), so hole barriers are probably too low. So these values are this method's, and aren't known to be a real contact's.", "properties": {}}, "notes": ["every interface is clean and at 0 K; the search lets the outer 3 to 4 Å of each crystal mix, which for a reactive metal can take up most or all of the contact, as that may be only 11 Å thick", "the search is short and can miss the lowest arrangement, and the barriers have no image lowering or band bending", "the k-mesh is shifted to leave out the zone's centre, so states at a band's very edge aren't sampled; a negative barrier means that the Fermi level lies in the band, and its size is rough", "in choosing the cells, any more or less O than a stoichiometric face has was priced at whichever end of the semiconductor's range of chemical potentials favours it least"], "caution": "Some of these results are doubtful; see the notes after them.", "electron_barrier_eV": 0.51, "hole_barrier_eV": 3.67, "hse06_band_gap_eV": 4.19, "interface_energy_J_per_m2": 1.38, "interface_energy_with_no_reservoir_J_per_m2": 1.58, "values_are": "means over the cells", "cells_without_a_result": 0, "barrier_standard_error_eV": 0.27, "barrier_standard_error_is": "from the difference between a cell's two interfaces", "chemical_potentials_against_the_elements_eV": {"Ga": -2.61, "O": -1.74, "Pd": -0.22, "Pb": -0.65}, "cells": [{"contact_face": "(110)", "contact_strains_percent": [0.9, -0.5], "area_angstrom2": 70.6, "formula": "Ga64O96Pb15Pd39", "electron_barrier_eV": 0.53, "hole_barrier_eV": 3.65, "interface_energy_J_per_m2": 1.42, "k_mesh": [6, 2, 1], "largest_force_eV_per_angstrom": 0.023, "relaxation_settled": true, "thickest_mixed_layer_angstrom": 0.0, "contact_atoms": 54, "contact_atoms_over_3.6_angstrom_from_the_semiconductors": 42, "structure_from_the_learned_potential": {"lattice_angstrom": [[0.0, 5.808, 0.0], [-12.153, 0.0, 0.0], [-5.574, -1.529, 38.559]], "species": ["Pd", "Pb", "Pb", "Pd", "Pd", "Pb", "Pd", "Pd", "Pd", "Pd", "Pd", "Pd", "Pd", "Pb", "Pb", "Pb", "Pd", "Pd", "O", "O", "O", "O", "O", "O", "O", "O", "Ga", "Ga", "Ga", "Ga", "Ga", "Ga", "Ga", "Ga", "O", "O", "O", "O", "O", "O", "O", "O", "Ga", "Ga", "Ga", "Ga", "Ga", "Ga", "Ga", "Ga", "O", "O", "O", "O", "O", "O", "O", "O", "O", "O", "O", "O", "O", "O", "O", "O", "Ga", "Ga", "Ga", "Ga", "Ga", "Ga", "Ga", "Ga", "O", "O", "O", "O", "O", "O", "O", "O", "Ga", "Ga", "Ga", "Ga", "Ga", "Ga", "Ga", "Ga", "O", "O", "O", "O", "O", "O", "O", "O", "O", "O", "O", "O", "O", "O", "O", "O", "Ga", "Ga", "Ga", "Ga", "Ga", "Ga", "Ga", "Ga", "O", "O", "O", "O", "O", "O", "O", "O", "Ga", "Ga", "Ga", "Ga", "Ga", "Ga", "Ga", "Ga", "O", "O", "O", "O", "O", "O", "O", "O", "O", "O", "O", "O", "O", "O", "O", "O", "Ga", "Ga", "Ga", "Ga", "Ga", "Ga", "Ga", "Ga", "O", "O", "O", "O", "O", "O", "O", "O", "Ga", "Ga", "Ga", "Ga", "Ga", "Ga", "Ga", "Ga", "O", "O", "O", "O", "O", "O", "O", "O", "Pd", "Pd", "Pb", "Pb", "Pb", "Pd", "Pd", "Pd", "Pd", "Pd", "Pd", "Pd", "Pb", "Pd", "Pd", "Pb", "Pb", "Pd", "Pd", "Pd", "Pd", "Pd", "Pd", "Pd", "Pb", "Pb", "Pb", "Pd", "Pd", "Pd", "Pd", "Pd", "Pd", "Pd", "Pd", "Pd"], "cartesian_positions_angstrom": [[-10.648, 4.924, -16.432], [-2.55, 2.03, -16.373], [-6.594, 2.029, -16.374], [-6.583, 4.923, -16.409], [-2.562, 4.924, -16.41], [-10.648, 2.023, -16.37], [-0.548, 0.548, -14.939], [-8.599, 0.547, -14.938], [-4.573, 0.573, -14.936], [-0.538, 3.488, -14.908], [-8.611, 3.486, -14.908], [-4.573, 3.475, -14.906], [-10.651, 1.99, -13.582], [-10.651, 4.909, -13.584], [-6.587, 4.934, -13.541], [-2.56, 4.936, -13.541], [-6.595, 2.034, -13.506], [-2.55, 2.036, -13.502], [-4.557, 1.632, -11.021], [-1.504, 1.652, -11.045], [-10.632, 1.678, -11.045], [-7.609, 1.654, -11.045], [-4.558, 4.2, -11.005], [-1.5, 4.212, -10.989], [-7.614, 4.213, -10.988], [-10.634, 4.223, -10.977], [-3.055, 2.904, -10.783], [-6.059, 2.904, -10.781], [-0.015, 2.928, -10.738], [-9.101, 2.93, -10.738], [-4.556, 0.015, -10.066], [-1.514, 0.039, -10.062], [-7.598, 0.041, -10.061], [-10.632, 0.06, -10.051], [-3.034, 0.052, -9.039], [-6.079, 0.053, -9.038], [-9.115, 0.077, -9.031], [0.003, 0.076, -9.032], [-3.035, 2.901, -8.886], [-6.08, 2.901, -8.885], [-12.15, 2.907, -8.859], [-9.117, 2.907, -8.859], [-4.557, 2.932, -7.838], [-1.527, 2.938, -7.821], [-7.588, 2.939, -7.82], [-10.634, 2.943, -7.803], [-3.041, 5.759, -7.053], [-6.073, 5.759, -7.053], [-0.004, 5.765, -7.044], [-9.111, 5.765, -7.044], [-4.557, 4.553, -7.011], [-1.518, 4.56, -7.001], [-7.595, 4.561, -7.0], [-10.633, 4.568, -6.996], [-4.557, 1.341, -6.899], [-1.52, 1.343, -6.894], [-7.594, 1.343, -6.893], [-10.633, 1.343, -6.889], [-3.039, 0.153, -5.067], [-0.0, 0.155, -5.063], [-9.113, 0.155, -5.063], [-6.074, 0.153, -5.067], [-3.038, 2.77, -4.931], [0.0, 2.77, -4.931], [-9.115, 2.77, -4.931], [-6.076, 2.77, -4.931], [-1.519, 1.561, -4.864], [-10.634, 1.561, -4.864], [-7.596, 1.561, -4.864], [-4.557, 1.561, -4.864], [-3.038, 4.38, -4.054], [0.0, 4.38, -4.054], [-9.115, 4.38, -4.054], [-6.076, 4.38, -4.054], [-1.519, 4.423, -3.02], [-10.634, 4.423, -3.02], [-7.596, 4.423, -3.02], [-4.557, 4.423, -3.02], [-1.519, 1.426, -2.931], [-10.634, 1.426, -2.931], [-7.596, 1.426, -2.931], [-4.557, 1.426, -2.931], [0.0, 1.469, -1.897], [-9.115, 1.469, -1.897], [-6.076, 1.469, -1.897], [-3.038, 1.469, -1.897], [-1.519, 4.288, -1.087], [-10.634, 4.288, -1.087], [-7.596, 4.288, -1.087], [-4.557, 4.288, -1.087], [0.0, 3.079, -1.02], [-9.115, 3.079, -1.02], [-6.076, 3.079, -1.02], [-3.038, 3.079, -1.02], [0.0, 5.69, -0.913], [-9.115, 5.69, -0.913], [-6.076, 5.69, -0.913], [-3.038, 5.69, -0.913], [-1.519, 4.504, 0.913], [-10.634, 4.504, 0.913], [-7.596, 4.504, 0.913], [-4.557, 4.504, 0.913], [-1.519, 1.308, 1.02], [-10.634, 1.308, 1.02], [-7.596, 1.308, 1.02], [-4.557, 1.308, 1.02], [0.0, 0.099, 1.087], [-9.115, 0.099, 1.087], [-6.076, 0.099, 1.087], [-3.038, 0.099, 1.087], [-1.519, 2.918, 1.897], [-10.634, 2.918, 1.897], [-7.596, 2.918, 1.897], [-4.557, 2.918, 1.897], [0.0, 2.961, 2.931], [-9.115, 2.961, 2.931], [-6.076, 2.961, 2.931], [-3.038, 2.961, 2.931], [0.0, 5.772, 3.02], [-9.115, 5.772, 3.02], [-6.076, 5.772, 3.02], [-3.038, 5.772, 3.02], [-10.634, 0.006, 4.054], [-7.596, 0.006, 4.054], [-4.557, 0.006, 4.054], [-1.519, 0.006, 4.054], [0.0, 2.826, 4.864], [-9.115, 2.826, 4.864], [-6.076, 2.826, 4.864], [-3.038, 2.826, 4.864], [-10.634, 1.616, 4.931], [-7.596, 1.616, 4.931], [-4.557, 1.616, 4.931], [-1.519, 1.616, 4.931], [-10.633, 4.231, 5.064], [-7.595, 4.232, 5.067], [-4.558, 4.231, 5.067], [-1.52, 4.231, 5.064], [0.0, 3.049, 6.893], [-9.116, 3.044, 6.895], [-3.037, 3.044, 6.896], [-6.076, 3.038, 6.9], [-0.001, 5.634, 6.991], [-9.114, 5.635, 6.998], [-3.042, 5.634, 6.998], [-6.077, 5.633, 7.007], [-10.633, 4.437, 7.043], [-1.523, 4.437, 7.043], [-7.595, 4.432, 7.052], [-4.561, 4.432, 7.052], [0.001, 1.45, 7.805], [-9.107, 1.448, 7.818], [-3.044, 1.448, 7.819], [-6.076, 1.445, 7.834], [-10.635, 1.477, 8.86], [-1.516, 1.476, 8.861], [-7.598, 1.472, 8.88], [-4.554, 1.471, 8.881], [-10.637, 4.344, 9.033], [-1.518, 4.344, 9.034], [-7.6, 4.322, 9.038], [-4.555, 4.321, 9.038], [-0.001, 4.369, 10.054], [-3.037, 4.348, 10.064], [-9.118, 4.35, 10.063], [-6.078, 4.324, 10.068], [-10.618, 1.444, 10.739], [-1.535, 1.442, 10.74], [-7.576, 1.419, 10.775], [-4.576, 1.418, 10.776], [-0.002, 2.732, 11.0], [-3.027, 0.164, 11.022], [-6.076, 0.144, 10.994], [-3.024, 2.721, 11.012], [-9.125, 0.166, 11.022], [-12.152, 0.188, 11.027], [-9.132, 2.724, 11.012], [-6.078, 2.71, 11.029], [-4.063, 0.51, 13.507], [-8.116, 0.51, 13.509], [-4.074, 3.411, 13.541], [-8.109, 3.41, 13.541], [-0.015, 3.386, 13.585], [-0.018, 0.467, 13.583], [-10.131, 1.959, 14.913], [-2.055, 1.96, 14.915], [-6.091, 1.947, 14.908], [-10.121, 4.829, 14.943], [-2.065, 4.83, 14.945], [-6.092, 4.854, 14.939], [-0.016, 0.497, 16.371], [-4.081, 3.397, 16.413], [-8.102, 3.396, 16.413], [-8.113, 0.503, 16.372], [-4.071, 0.503, 16.375], [-0.017, 3.398, 16.438], [-2.048, 4.858, 17.832], [-6.092, 4.86, 17.835], [-10.138, 4.856, 17.83], [-2.048, 1.943, 17.828], [-6.093, 1.945, 17.835], [-10.14, 1.944, 17.824], [-4.067, 3.399, 19.276], [-8.119, 3.4, 19.279], [-0.018, 3.399, 19.282], [-4.069, 0.498, 19.29], [-8.119, 0.498, 19.28], [-0.016, 0.498, 19.272], [-2.038, 1.943, 20.736], [-6.099, 1.943, 20.738], [-10.146, 1.944, 20.727], [-2.038, 4.856, 20.732], [-6.1, 4.855, 20.732], [-10.146, 4.858, 20.726]]}, "structure_relaxed_in_r2scan": {"lattice_angstrom": [[0.0, 5.808, 0.0], [-12.153, 0.0, 0.0], [-5.575, -1.551, 38.627]], "species": ["Pd", "Pb", "Pb", "Pd", "Pd", "Pb", "Pd", "Pd", "Pd", "Pd", "Pd", "Pd", "Pd", "Pb", "Pb", "Pb", "Pd", "Pd", "O", "O", "O", "O", "O", "O", "O", "O", "Ga", "Ga", "Ga", "Ga", "Ga", "Ga", "Ga", "Ga", "O", "O", "O", "O", "O", "O", "O", "O", "Ga", "Ga", "Ga", "Ga", "Ga", "Ga", "Ga", "Ga", "O", "O", "O", "O", "O", "O", "O", "O", "O", "O", "O", "O", "O", "O", "O", "O", "Ga", "Ga", "Ga", "Ga", "Ga", "Ga", "Ga", "Ga", "O", "O", "O", "O", "O", "O", "O", "O", "Ga", "Ga", "Ga", "Ga", "Ga", "Ga", "Ga", "Ga", "O", "O", "O", "O", "O", "O", "O", "O", "O", "O", "O", "O", "O", "O", "O", "O", "Ga", "Ga", "Ga", "Ga", "Ga", "Ga", "Ga", "Ga", "O", "O", "O", "O", "O", "O", "O", "O", "Ga", "Ga", "Ga", "Ga", "Ga", "Ga", "Ga", "Ga", "O", "O", "O", "O", "O", "O", "O", "O", "O", "O", "O", "O", "O", "O", "O", "O", "Ga", "Ga", "Ga", "Ga", "Ga", "Ga", "Ga", "Ga", "O", "O", "O", "O", "O", "O", "O", "O", "Ga", "Ga", "Ga", "Ga", "Ga", "Ga", "Ga", "Ga", "O", "O", "O", "O", "O", "O", "O", "O", "Pd", "Pd", "Pb", "Pb", "Pb", "Pd", "Pd", "Pd", "Pd", "Pd", "Pd", "Pd", "Pb", "Pd", "Pd", "Pb", "Pb", "Pd", "Pd", "Pd", "Pd", "Pd", "Pd", "Pd", "Pb", "Pb", "Pb", "Pd", "Pd", "Pd", "Pd", "Pd", "Pd", "Pd", "Pd", "Pd"], "cartesian_positions_angstrom": [[-10.647, 4.993, -16.456], [-2.545, 2.095, -16.448], [-6.594, 2.095, -16.45], [-6.584, 4.992, -16.438], [-2.556, 4.993, -16.441], [-10.648, 2.09, -16.435], [-0.555, 0.634, -14.977], [-8.586, 0.634, -14.973], [-4.569, 0.658, -14.969], [-0.541, 3.54, -14.968], [-8.6, 3.539, -14.965], [-4.569, 3.537, -14.975], [-10.65, 2.067, -13.64], [-10.646, 4.975, -13.65], [-6.579, 5.003, -13.605], [-2.56, 5.003, -13.606], [-6.559, 2.137, -13.536], [-2.575, 2.136, -13.533], [-4.558, 1.625, -10.956], [-1.484, 1.649, -10.957], [-10.634, 1.677, -10.955], [-7.632, 1.649, -10.956], [-4.558, 4.188, -10.968], [-1.491, 4.205, -10.947], [-7.624, 4.206, -10.946], [-10.634, 4.22, -10.928], [-3.046, 2.888, -10.817], [-6.07, 2.888, -10.818], [-0.006, 2.924, -10.724], [-9.11, 2.924, -10.724], [-4.558, 0.001, -10.054], [-1.512, 0.026, -10.037], [-7.604, 0.026, -10.036], [-10.634, 0.05, -10.023], [-3.036, 0.037, -9.002], [-6.08, 0.037, -9.002], [-9.119, 0.055, -8.981], [0.003, 0.055, -8.982], [-3.033, 2.902, -8.879], [-6.083, 2.902, -8.879], [-12.148, 2.916, -8.823], [-9.121, 2.916, -8.822], [-4.558, 2.931, -7.861], [-1.534, 2.938, -7.825], [-7.581, 2.938, -7.825], [-10.634, 2.945, -7.789], [-3.044, 5.75, -7.053], [-6.071, 5.75, -7.053], [-0.006, 5.754, -7.037], [-9.109, 5.754, -7.036], [-4.558, 4.539, -6.973], [-1.524, 4.549, -6.955], [-7.591, 4.549, -6.954], [-10.634, 4.558, -6.935], [-4.558, 1.341, -6.878], [-1.524, 1.341, -6.867], [-7.591, 1.341, -6.867], [-10.634, 1.339, -6.857], [-3.043, 0.161, -5.039], [-0.004, 0.164, -5.032], [-9.11, 0.164, -5.032], [-6.072, 0.161, -5.039], [-3.038, 2.77, -4.931], [0.0, 2.77, -4.931], [-9.115, 2.77, -4.931], [-6.076, 2.77, -4.931], [-1.519, 1.561, -4.864], [-10.634, 1.561, -4.864], [-7.596, 1.561, -4.864], [-4.557, 1.561, -4.864], [-3.038, 4.38, -4.054], [0.0, 4.38, -4.054], [-9.115, 4.38, -4.054], [-6.076, 4.38, -4.054], [-1.519, 4.423, -3.02], [-10.634, 4.423, -3.02], [-7.596, 4.423, -3.02], [-4.557, 4.423, -3.02], [-1.519, 1.426, -2.931], [-10.634, 1.426, -2.931], [-7.596, 1.426, -2.931], [-4.557, 1.426, -2.931], [0.0, 1.469, -1.897], [-9.115, 1.469, -1.897], [-6.076, 1.469, -1.897], [-3.038, 1.469, -1.897], [-1.519, 4.288, -1.087], [-10.634, 4.288, -1.087], [-7.596, 4.288, -1.087], [-4.557, 4.288, -1.087], [0.0, 3.079, -1.02], [-9.115, 3.079, -1.02], [-6.076, 3.079, -1.02], [-3.038, 3.079, -1.02], [0.0, 5.69, -0.913], [-9.115, 5.69, -0.913], [-6.076, 5.69, -0.913], [-3.038, 5.69, -0.913], [-1.519, 4.504, 0.913], [-10.634, 4.504, 0.913], [-7.596, 4.504, 0.913], [-4.557, 4.504, 0.913], [-1.519, 1.308, 1.02], [-10.634, 1.308, 1.02], [-7.596, 1.308, 1.02], [-4.557, 1.308, 1.02], [0.0, 0.099, 1.087], [-9.115, 0.099, 1.087], [-6.076, 0.099, 1.087], [-3.038, 0.099, 1.087], [-1.519, 2.918, 1.897], [-10.634, 2.918, 1.897], [-7.596, 2.918, 1.897], [-4.557, 2.918, 1.897], [0.0, 2.961, 2.931], [-9.115, 2.961, 2.931], [-6.076, 2.961, 2.931], [-3.038, 2.961, 2.931], [0.0, 5.772, 3.02], [-9.115, 5.772, 3.02], [-6.076, 5.772, 3.02], [-3.038, 5.772, 3.02], [-10.634, 0.006, 4.054], [-7.596, 0.006, 4.054], [-4.557, 0.006, 4.054], [-1.519, 0.006, 4.054], [0.0, 2.826, 4.864], [-9.115, 2.826, 4.864], [-6.076, 2.826, 4.864], [-3.038, 2.826, 4.864], [-10.634, 1.616, 4.931], [-7.596, 1.616, 4.931], [-4.557, 1.616, 4.931], [-1.519, 1.616, 4.931], [-10.63, 4.223, 5.033], [-7.591, 4.224, 5.039], [-4.561, 4.224, 5.039], [-1.524, 4.223, 5.033], [0.0, 3.048, 6.856], [-9.111, 3.04, 6.867], [-3.042, 3.04, 6.867], [-6.076, 3.031, 6.878], [0.0, 5.636, 6.94], [-9.107, 5.638, 6.958], [-3.045, 5.638, 6.959], [-6.076, 5.641, 6.976], [-10.629, 4.439, 7.037], [-1.524, 4.439, 7.038], [-7.59, 4.432, 7.054], [-4.563, 4.432, 7.054], [-0.0, 1.444, 7.79], [-9.099, 1.442, 7.823], [-3.054, 1.442, 7.826], [-6.076, 1.44, 7.859], [-10.639, 1.472, 8.822], [-1.514, 1.472, 8.824], [-7.601, 1.463, 8.878], [-4.552, 1.463, 8.881], [-10.637, 4.33, 8.981], [-1.515, 4.329, 8.982], [-7.599, 4.31, 9.001], [-4.554, 4.309, 9.002], [0.0, 4.354, 10.023], [-3.03, 4.329, 10.036], [-9.122, 4.33, 10.036], [-6.077, 4.305, 10.053], [-10.628, 1.433, 10.723], [-1.525, 1.432, 10.725], [-7.587, 1.397, 10.814], [-4.565, 1.396, 10.818], [0.001, 2.724, 10.948], [-3.003, 0.155, 10.933], [-6.078, 0.131, 10.932], [-3.01, 2.711, 10.966], [-9.149, 0.156, 10.934], [-12.152, 0.182, 10.933], [-9.142, 2.712, 10.965], [-6.078, 2.695, 10.987], [-4.103, 0.604, 13.529], [-8.088, 0.599, 13.531], [-4.083, 3.47, 13.602], [-8.104, 3.468, 13.605], [-0.019, 3.442, 13.648], [-0.017, 0.533, 13.636], [-10.125, 2.003, 14.963], [-2.064, 2.002, 14.961], [-6.094, 2.0, 14.971], [-10.111, 4.904, 14.973], [-2.079, 4.906, 14.97], [-6.093, 4.928, 14.966], [-0.016, 0.548, 16.432], [-4.08, 3.45, 16.435], [-8.108, 3.451, 16.438], [-8.119, 0.554, 16.441], [-4.07, 0.553, 16.447], [-0.018, 3.45, 16.453], [-2.042, 4.896, 17.864], [-6.094, 4.898, 17.865], [-10.145, 4.894, 17.869], [-2.042, 1.998, 17.866], [-6.094, 2.001, 17.873], [-10.146, 1.999, 17.868], [-4.064, 3.446, 19.305], [-8.12, 3.446, 19.311], [-0.021, 3.446, 19.318], [-4.066, 0.54, 19.315], [-8.12, 0.54, 19.31], [-0.02, 0.54, 19.308], [-2.044, 1.994, 20.757], [-6.093, 1.995, 20.754], [-10.145, 1.996, 20.749], [-2.044, 4.891, 20.758], [-6.093, 4.89, 20.753], [-10.145, 4.893, 20.757]]}}, {"contact_face": "(100)", "contact_strains_percent": [5.5, 0.9], "area_angstrom2": 35.3, "formula": "Ga32O48Pb8Pd19", "electron_barrier_eV": 0.5, "hole_barrier_eV": 3.69, "interface_energy_J_per_m2": 1.33, "rough_electron_barriers_at_the_semiconductors_upper_and_lower_faces_from_the_field_in_its_middle_eV": [1.04, -0.05], "k_mesh": [6, 4, 1], "largest_force_eV_per_angstrom": 0.06, "relaxation_settled": true, "thickest_mixed_layer_angstrom": 0.0, "contact_atoms": 27, "contact_atoms_over_3.6_angstrom_from_the_semiconductors": 20, "structure_from_the_learned_potential": {"lattice_angstrom": [[0.0, 5.808, 0.0], [-6.077, 0.0, 0.0], [3.014, -0.399, 39.279]], "species": ["Pd", "Pd", "Pd", "Pd", "Pd", "Pd", "Pb", "Pb", "O", "O", "O", "O", "Ga", "Ga", "Ga", "Ga", "O", "O", "O", "O", "Ga", "Ga", "Ga", "Ga", "O", "O", "O", "O", "O", "O", "O", "O", "Ga", "Ga", "Ga", "Ga", "O", "O", "O", "O", "Ga", "Ga", "Ga", "Ga", "O", "O", "O", "O", "O", "O", "O", "O", "Ga", "Ga", "Ga", "Ga", "O", "O", "O", "O", "Ga", "Ga", "Ga", "Ga", "O", "O", "O", "O", "O", "O", "O", "O", "Ga", "Ga", "Ga", "Ga", "O", "O", "O", "O", "Ga", "Ga", "Ga", "Ga", "O", "O", "O", "O", "Pd", "Pb", "Pb", "Pd", "Pd", "Pd", "Pd", "Pd", "Pb", "Pd", "Pb", "Pd", "Pd", "Pd", "Pd", "Pd", "Pb", "Pd", "Pb"], "cartesian_positions_angstrom": [[-6.072, 2.947, -15.797], [-6.073, 5.852, -15.794], [-3.034, 2.946, -15.791], [-3.034, 5.852, -15.79], [-4.555, 1.515, -13.895], [-1.51, 4.376, -13.9], [-4.555, 4.42, -13.819], [-1.512, 1.472, -13.816], [-4.555, 1.681, -11.066], [-1.516, 1.67, -11.011], [-1.518, 4.205, -11.041], [-4.556, 4.214, -10.989], [0.001, 2.942, -10.73], [-3.037, 2.941, -10.73], [-4.554, 0.062, -10.087], [-1.516, 0.025, -10.084], [0.004, 0.062, -9.057], [-3.035, 0.061, -9.057], [0.002, 2.909, -8.858], [-3.037, 2.908, -8.858], [-1.518, 2.941, -7.807], [-4.556, 2.947, -7.806], [0.002, 5.769, -7.056], [-3.036, 5.769, -7.056], [-1.517, 4.57, -7.011], [-4.555, 4.572, -7.003], [-1.517, 1.342, -6.898], [-4.554, 1.344, -6.9], [-3.038, 0.155, -5.071], [-0.0, 0.155, -5.071], [-3.038, 2.77, -4.931], [0.0, 2.77, -4.931], [-1.519, 1.561, -4.864], [-4.557, 1.561, -4.864], [-3.038, 4.38, -4.054], [0.0, 4.38, -4.054], [-1.519, 4.423, -3.02], [-4.557, 4.423, -3.02], [-1.519, 1.426, -2.931], [-4.557, 1.426, -2.931], [0.0, 1.469, -1.897], [-3.038, 1.469, -1.897], [-1.519, 4.288, -1.087], [-4.557, 4.288, -1.087], [0.0, 3.079, -1.02], [-3.038, 3.079, -1.02], [0.0, 5.69, -0.913], [-3.038, 5.69, -0.913], [-1.519, 4.504, 0.913], [-4.557, 4.504, 0.913], [-1.519, 1.308, 1.02], [-4.557, 1.308, 1.02], [0.0, 0.099, 1.087], [-3.038, 0.099, 1.087], [-1.519, 2.918, 1.897], [-4.557, 2.918, 1.897], [0.0, 2.961, 2.931], [-3.038, 2.961, 2.931], [0.0, 5.772, 3.02], [-3.038, 5.772, 3.02], [-4.557, 0.006, 4.054], [-1.519, 0.006, 4.054], [0.0, 2.826, 4.864], [-3.038, 2.826, 4.864], [-4.557, 1.616, 4.931], [-1.519, 1.616, 4.931], [-4.557, 4.23, 5.056], [-1.519, 4.231, 5.06], [0.003, 3.042, 6.883], [-3.041, 3.042, 6.883], [0.002, 5.632, 6.982], [-3.042, 5.632, 6.982], [-1.521, 4.434, 7.054], [-4.559, 4.43, 7.053], [-6.064, 1.444, 7.809], [-3.048, 1.444, 7.809], [-1.518, 1.477, 8.831], [-4.556, 1.473, 8.868], [-1.52, 4.325, 9.029], [-4.559, 4.323, 9.03], [-0.001, 4.343, 10.069], [-3.039, 4.342, 10.068], [-1.519, 1.454, 10.708], [-4.557, 1.446, 10.777], [-3.031, 0.169, 10.992], [-0.005, 0.17, 10.993], [-0.007, 2.721, 11.021], [-3.034, 2.721, 11.021], [-4.572, 1.099, 13.74], [-4.57, 4.0, 13.717], [-1.531, 1.12, 13.822], [-3.056, 2.575, 15.638], [-3.038, 5.433, 15.631], [-6.107, 5.433, 15.633], [-6.089, 2.576, 15.641], [-4.572, 4.008, 17.648], [-4.571, 1.093, 17.533], [-1.536, 1.102, 17.641], [-1.537, 4.002, 17.544], [-6.096, 2.552, 19.554], [-3.053, 2.552, 19.556], [-3.048, 5.452, 19.559], [-6.101, 5.453, 19.554], [-4.578, 4.003, 21.531], [-4.578, 1.097, 21.495], [-1.536, 1.096, 21.534], [-1.536, 3.997, 21.501]]}, "structure_relaxed_in_r2scan": {"lattice_angstrom": [[0.0, 5.808, 0.0], [-6.077, 0.0, 0.0], [3.021, -0.363, 39.295]], "species": ["Pd", "Pd", "Pd", "Pd", "Pd", "Pd", "Pb", "Pb", "O", "O", "O", "O", "Ga", "Ga", "Ga", "Ga", "O", "O", "O", "O", "Ga", "Ga", "Ga", "Ga", "O", "O", "O", "O", "O", "O", "O", "O", "Ga", "Ga", "Ga", "Ga", "O", "O", "O", "O", "Ga", "Ga", "Ga", "Ga", "O", "O", "O", "O", "O", "O", "O", "O", "Ga", "Ga", "Ga", "Ga", "O", "O", "O", "O", "Ga", "Ga", "Ga", "Ga", "O", "O", "O", "O", "O", "O", "O", "O", "Ga", "Ga", "Ga", "Ga", "O", "O", "O", "O", "Ga", "Ga", "Ga", "Ga", "O", "O", "O", "O", "Pd", "Pb", "Pb", "Pd", "Pd", "Pd", "Pd", "Pd", "Pb", "Pd", "Pb", "Pd", "Pd", "Pd", "Pd", "Pd", "Pb", "Pd", "Pb"], "cartesian_positions_angstrom": [[-6.078, 2.94, -15.808], [-6.078, 5.854, -15.806], [-3.029, 2.94, -15.808], [-3.03, 5.854, -15.806], [-4.553, 1.515, -13.846], [-1.515, 4.377, -13.864], [-4.554, 4.413, -13.926], [-1.515, 1.478, -13.91], [-4.557, 1.68, -11.011], [-1.519, 1.678, -10.968], [-1.519, 4.209, -10.981], [-4.557, 4.211, -10.952], [-0.0, 2.944, -10.733], [-3.037, 2.944, -10.733], [-4.557, 0.055, -10.073], [-1.519, 0.037, -10.069], [0.002, 0.061, -9.019], [-3.039, 0.061, -9.019], [0.002, 2.917, -8.837], [-3.039, 2.917, -8.837], [-1.519, 2.946, -7.809], [-4.557, 2.95, -7.806], [0.001, 5.765, -7.056], [-3.038, 5.765, -7.056], [-1.519, 4.564, -6.97], [-4.557, 4.566, -6.965], [-1.518, 1.345, -6.875], [-4.557, 1.346, -6.875], [-3.038, 0.161, -5.048], [-0.001, 0.162, -5.048], [-3.038, 2.77, -4.931], [0.0, 2.77, -4.931], [-1.519, 1.561, -4.864], [-4.557, 1.561, -4.864], [-3.038, 4.38, -4.054], [0.0, 4.38, -4.054], [-1.519, 4.423, -3.02], [-4.557, 4.423, -3.02], [-1.519, 1.426, -2.931], [-4.557, 1.426, -2.931], [0.0, 1.469, -1.897], [-3.038, 1.469, -1.897], [-1.519, 4.288, -1.087], [-4.557, 4.288, -1.087], [0.0, 3.079, -1.02], [-3.038, 3.079, -1.02], [0.0, 5.69, -0.913], [-3.038, 5.69, -0.913], [-1.519, 4.504, 0.913], [-4.557, 4.504, 0.913], [-1.519, 1.308, 1.02], [-4.557, 1.308, 1.02], [0.0, 0.099, 1.087], [-3.038, 0.099, 1.087], [-1.519, 2.918, 1.897], [-4.557, 2.918, 1.897], [0.0, 2.961, 2.931], [-3.038, 2.961, 2.931], [0.0, 5.772, 3.02], [-3.038, 5.772, 3.02], [-4.557, 0.006, 4.054], [-1.519, 0.006, 4.054], [0.0, 2.826, 4.864], [-3.038, 2.826, 4.864], [-4.557, 1.616, 4.931], [-1.519, 1.616, 4.931], [-4.557, 4.221, 5.027], [-1.519, 4.221, 5.029], [0.001, 3.04, 6.86], [-3.04, 3.04, 6.86], [0.001, 5.635, 6.943], [-3.04, 5.635, 6.943], [-1.52, 4.434, 7.05], [-4.558, 4.432, 7.05], [-6.07, 1.438, 7.811], [-3.046, 1.438, 7.811], [-1.52, 1.467, 8.82], [-4.558, 1.466, 8.843], [-1.52, 4.32, 8.992], [-4.558, 4.318, 8.992], [-0.0, 4.331, 10.047], [-3.039, 4.331, 10.047], [-1.52, 1.44, 10.72], [-4.558, 1.432, 10.77], [-3.035, 0.162, 10.928], [-0.005, 0.162, 10.929], [-0.005, 2.706, 10.959], [-3.035, 2.706, 10.959], [-4.57, 1.152, 13.719], [-4.57, 4.038, 13.815], [-1.533, 1.147, 13.868], [-3.053, 2.596, 15.678], [-3.046, 5.479, 15.664], [-6.096, 5.478, 15.663], [-6.088, 2.596, 15.677], [-4.571, 4.042, 17.696], [-4.571, 1.127, 17.54], [-1.532, 1.127, 17.674], [-1.533, 4.036, 17.508], [-6.098, 2.582, 19.589], [-3.045, 2.582, 19.589], [-3.042, 5.485, 19.596], [-6.1, 5.485, 19.597], [-4.571, 4.032, 21.596], [-4.571, 1.132, 21.443], [-1.533, 1.129, 21.605], [-1.533, 4.028, 21.457]]}}], "notes_on_the_results": {"notes": ["at electron barriers under 0.31 eV the Fermi level is inside r²SCAN's own conduction band, whose electrons may hold the barrier up", "the search could add or remove atoms at the chemical potentials given, as if from a reservoir, and the interface energy includes what that gained; had the two crystals been their only source, with pure elements left over, the same cells would give 1.58 J/m², or less if those elements reacted in turn", "the valence edge is the highest level on the k-mesh, without spin–orbit coupling, so the gap and the hole barrier may be a little over this method's converged values"]}, "run_times": ["structure search with the learned potential PET-MAD, 2 runs (107 to 214 atoms): 487 to 1,127 s each on 16 vCPUs (AMD EPYC).", "r²SCAN relaxation, 2 runs (107 to 214 atoms): 292 to 461 s each on 16 vCPUs (AMD EPYC, Intel Xeon).", "r²SCAN single point (214 atoms): 4,154 s on 16 vCPUs (Intel Xeon).", "r²SCAN single point (107 atoms): 167 s on 16 vCPUs (Intel Xeon)."]}